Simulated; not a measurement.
{"material": "Rh₂Si on AlGaN₂(000-1)", "family": "contacts to nitride semiconductors", "design": {"semiconductor": "AlGaN2", "face": "(000-1)", "contact": "Rh2Si"}, "name": "Rh₂Si on AlGaN₂(000-1)", "semiconductor": "AlGaN2", "semiconductor_face": "(000-1)", "contact": "Rh2Si", "contact_structure": "Co₂Si type", "contact_space_group": "Pnma", "spin": "none, so any magnetic order is left out", "terminating_element": null, "segregated_element": null, "method": "Periodic cells of alternating semiconductor and contact, each with two interfaces and its own orientation of the contact, which takes the strain. The learned potential PET-MAD chose each cell's endings and arrangement. Our DFT code then relaxed all but the semiconductor's middle in r²SCAN (PAW, 480 eV). A barrier joins r²SCAN's Fermi level to the bulk's HSE06 band edges through the electrostatic potential in that middle, with spin–orbit coupling in the valence edge. It is the named face's, and the interface energy is the mean of that face's and the opposite one's. The interface energy is against the bulk semiconductor and the strained contact, whose strain energy is the learned potential's, at the chemical potentials given, which are in the middle of any range that is left free, and against the pure element for any added atoms. That with no reservoir has each cell at the potentials that favour it least, of those that the two crystals allow with the difference between the two mixed elements held as given. A relaxation has settled once its forces are under 0.12 eV/Å and the next step promises under 0.03 eV, or once they are under 0.35 eV/Å and two steps have gained under 0.03 eV.", "check_against_measurements": {"summary": "This method failed its comparison with measurements on such contacts. Against published electron barriers of 13 contacts on GaN and AlN, it was 1.16 eV off (root mean square), though studies of n-type and p-type layers differ by more than that among themselves. Within one study, the difference between two contacts was 1.00 eV off, which is worse than the 0.42 eV of predicting none. AlGaN₂, BN, most compounds and interface energies are unchecked. That comparison came before the search was made to favour stoichiometric faces, and a rerun of most of its cases was still worse than predicting none. The calculated gaps of GaN and AlN are 3.15 and 5.61 eV, against a measured 3.43 (Liu et al., MRS Proceedings) and 6.02 (Physical Review B 82, 075208, 2010). So these values are this method's, and aren't known to be a real contact's.", "properties": {}}, "notes": ["across this face the ordered alloy is a stack of pure planes, and each face is tried with only three of its four endings, so which parent compound's layer the contact meets, and a surplus of up to a plane, needn't be a preference", "on this polar face the barrier is rough, as the potential's slope in the semiconductor's middle is followed in a straight line to the face", "every interface is clean and at 0 K; the search lets the outer 3 to 4 Å of each crystal mix, which for a reactive metal can take up most or all of the contact, as that may be only 11 Å thick", "the search is short and can miss the lowest arrangement, and the barriers have no image lowering or band bending", "the k-mesh is shifted to leave out the zone's centre, so states at a band's very edge aren't sampled; a negative barrier means that the Fermi level lies in the band, and its size is rough", "VASP supplied the band edges' small steps from the k-mesh to the true extrema, and the spin–orbit shift", "the two mixed elements' chemical potentials differ as the energies of formation of AlN and GaN do, or as nearly as the contact allows", "in choosing the cells, any more or less N than a stoichiometric face has was priced at whichever end of the semiconductor's range of chemical potentials favours it least", "AlGaN₂ is an ordered crystal, which stands for the alloy with equal parts", "the search could add or remove outer atoms, so the element that meets the contact needn't be the one that usually ends this face"], "electron_barrier_eV": 2.02, "hole_barrier_eV": 2.16, "hse06_band_gap_eV": 4.18, "interface_energy_J_per_m2": 2.18, "interface_energy_with_no_reservoir_J_per_m2": 2.65, "values_are": "means over the cells", "cells_without_a_result": 0, "barrier_standard_error_eV": 0.25, "barrier_standard_error_is": "from these cells' scatter", "chemical_potentials_against_the_elements_eV": {"Al": -2.6, "Ga": -0.65, "N": -0.65, "Rh": -0.56, "Si": -1.12}, "cells": [{"contact_face": "(100)", "contact_strains_percent": [6.1, -2.1], "area_angstrom2": 60.0, "formula": "Al35Ga28N63Rh42Si25", "electron_barrier_eV": 1.77, "hole_barrier_eV": 2.41, "interface_energy_J_per_m2": 2.09, "rough_electron_barrier_at_the_opposite_face_eV": 1.57, "k_mesh": [4, 4, 1], "largest_force_eV_per_angstrom": 0.023, "relaxation_settled": true, "thickest_mixed_layer_angstrom": 0.0, "contact_atoms": 67, "contact_atoms_over_3.6_angstrom_from_the_semiconductors": 46, "structure_from_the_learned_potential": {"lattice_angstrom": [[6.291, 5.448, 0.0], [-7.864, 2.724, 0.0], [0.38, 1.249, 38.472]], "species": ["Si", "Si", "Rh", "Rh", "Rh", "Rh", "Rh", "Rh", "Rh", "Si", "Si", "Rh", "Si", "Si", "Rh", "Rh", "Al", "Al", "Al", "Al", "Al", "Al", "Al", "N", "N", "N", "N", "N", "N", "N", "Ga", "Ga", "Ga", "Ga", "Ga", "Ga", "Ga", "N", "N", "N", "N", "N", "N", "N", "Al", "Al", "Al", "Al", "Al", "Al", "Al", "N", "N", "N", "N", "N", "N", "N", "Ga", "Ga", "Ga", "Ga", "Ga", "Ga", "Ga", "N", "N", "N", "N", "N", "N", "N", "Al", "Al", "Al", "Al", "Al", "Al", "Al", "N", "N", "N", "N", "N", "N", "N", "Ga", "Ga", "Ga", "Ga", "Ga", "Ga", "Ga", "N", "N", "N", "N", "N", "N", "N", "Al", "Al", "Al", "Al", "Al", "Al", "Al", "N", "N", "N", "N", "N", "N", "N", "Ga", "Ga", "Ga", "Ga", "Ga", "Ga", "Ga", "N", "N", "N", "N", "N", "N", "N", "Al", "Al", "Al", "Al", "Al", "Al", "Al", "N", "N", "N", "N", "N", "N", "N", "Si", "Si", "Si", "Si", "Rh", "Rh", "Rh", "Rh", "Si", "Rh", "Rh", "Rh", "Rh", "Si", "Si", "Si", "Si", "Rh", "Rh", "Rh", "Rh", "Rh", "Rh", "Rh", "Rh", "Si", "Si", "Si", "Si", "Rh", "Rh", "Rh", "Rh", "Rh", "Rh", "Rh", "Rh", "Si", "Si", "Si", "Si", "Rh", "Rh", "Rh", "Rh", "Rh", "Rh", "Rh", "Rh", "Si", "Si"], "cartesian_positions_angstrom": [[-1.987, 3.9, -15.196], [1.145, 6.689, -15.084], [-6.73, 3.152, -15.162], [-3.501, 5.695, -15.167], [2.675, 4.976, -14.151], [-0.639, 2.274, -14.132], [-4.259, 3.268, -13.988], [-1.017, 6.198, -13.94], [1.886, 2.468, -13.1], [-2.737, 1.704, -13.04], [0.366, 4.337, -13.076], [5.088, 5.322, -12.793], [-3.711, 5.859, -12.885], [-6.636, 2.897, -12.824], [-2.063, 4.08, -12.624], [1.266, 6.564, -12.383], [1.604, 2.717, -10.583], [3.225, 5.44, -10.59], [6.261, 5.435, -10.455], [-0.044, 5.41, -10.502], [-1.583, 2.763, -10.478], [-4.746, 2.724, -10.444], [-3.091, 5.418, -10.44], [1.599, 6.31, -9.986], [3.171, 3.639, -9.95], [-1.573, 0.946, -9.897], [-6.304, 3.637, -9.901], [0.024, 3.607, -9.92], [-1.554, 6.351, -9.864], [-3.183, 3.612, -9.864], [3.146, 3.637, -7.958], [-6.298, 3.64, -7.92], [0.015, 3.62, -7.934], [-1.577, 0.918, -7.913], [-1.566, 6.356, -7.896], [-3.152, 3.628, -7.882], [1.576, 6.342, -7.92], [-4.731, 2.71, -7.286], [3.146, 5.446, -7.291], [0.009, 5.436, -7.286], [-3.153, 5.454, -7.28], [-1.566, 2.731, -7.275], [1.586, 2.728, -7.284], [-0.004, 0.006, -7.277], [-4.722, 2.719, -5.372], [-3.148, 5.451, -5.373], [-1.568, 2.725, -5.37], [0.004, 5.443, -5.374], [0.0, 0.002, -5.372], [1.579, 2.725, -5.377], [3.147, 5.446, -5.376], [-6.29, 3.632, -4.816], [3.146, 3.633, -4.813], [-3.148, 3.63, -4.82], [-1.57, 6.354, -4.819], [-1.574, 0.907, -4.816], [0.004, 3.63, -4.814], [1.574, 6.352, -4.816], [-6.291, 3.632, -2.846], [3.145, 3.632, -2.846], [-3.145, 3.632, -2.846], [-1.573, 6.356, -2.846], [-1.573, 0.908, -2.846], [0.0, 3.632, -2.846], [1.573, 6.356, -2.846], [-4.718, 2.724, -2.178], [-3.145, 5.448, -2.178], [-1.573, 2.724, -2.178], [0.0, 5.448, -2.178], [0.0, 0.0, -2.178], [1.573, 2.724, -2.178], [3.145, 5.448, -2.178], [-4.718, 2.724, -0.286], [-3.145, 5.448, -0.286], [-1.573, 2.724, -0.286], [0.0, 5.448, -0.286], [0.0, 0.0, -0.286], [1.573, 2.724, -0.286], [3.145, 5.448, -0.286], [-6.291, 3.632, 0.286], [3.145, 3.632, 0.286], [-3.145, 3.632, 0.286], [-1.573, 6.356, 0.286], [-1.573, 0.908, 0.286], [0.0, 3.632, 0.286], [1.573, 6.356, 0.286], [-6.291, 3.632, 2.252], [3.145, 3.632, 2.252], [-3.145, 3.632, 2.252], [-1.573, 6.356, 2.252], [-1.573, 0.908, 2.252], [0.0, 3.632, 2.252], [1.573, 6.356, 2.252], [-4.718, 2.724, 2.919], [-3.145, 5.448, 2.919], [-1.573, 2.724, 2.919], [0.0, 5.448, 2.919], [0.0, 0.0, 2.919], [1.573, 2.724, 2.919], [3.145, 5.448, 2.919], [-4.716, 2.727, 4.808], [-3.146, 5.447, 4.807], [-1.574, 2.723, 4.807], [0.001, 5.45, 4.81], [0.002, 0.002, 4.805], [1.574, 2.721, 4.807], [3.149, 5.449, 4.806], [-6.292, 3.628, 5.401], [3.145, 3.634, 5.391], [-3.145, 3.632, 5.399], [-1.578, 6.36, 5.386], [-1.569, 0.905, 5.402], [-0.001, 3.627, 5.377], [1.58, 6.359, 5.388], [-0.0, 3.617, 7.324], [1.585, 6.376, 7.338], [-1.592, 6.366, 7.335], [3.136, 3.634, 7.343], [-1.555, 0.91, 7.359], [-6.293, 3.626, 7.362], [-3.142, 3.628, 7.36], [-0.002, 5.452, 7.941], [1.572, 2.726, 8.014], [-3.16, 5.455, 8.024], [-1.563, 2.719, 8.034], [-4.72, 2.73, 8.041], [3.154, 5.455, 8.04], [-1.575, 8.16, 8.072], [-0.009, 5.395, 9.781], [-3.174, 5.394, 9.904], [1.52, 2.692, 9.905], [-1.56, 2.777, 9.936], [3.17, 5.466, 9.905], [-4.723, 2.797, 9.946], [-1.519, 8.156, 9.976], [0.019, 3.661, 10.441], [-3.133, 3.617, 10.469], [-1.571, 6.277, 10.467], [1.538, 6.368, 10.411], [-6.298, 3.648, 10.514], [3.121, 3.646, 10.502], [-1.538, 0.916, 10.553], [-1.486, 5.727, 12.179], [1.293, 6.131, 12.101], [2.779, 3.5, 12.258], [-1.489, 1.167, 12.324], [0.309, 4.133, 12.603], [-2.462, 3.569, 12.629], [1.433, 1.595, 12.682], [4.795, 4.274, 13.246], [-4.595, 3.15, 13.367], [2.877, 6.387, 13.661], [-0.198, 7.037, 13.649], [2.385, 3.692, 14.565], [-0.714, 1.12, 14.562], [-2.311, 2.825, 14.919], [0.847, 5.392, 15.052], [-3.087, 6.913, 15.512], [-6.285, 4.193, 15.18], [-1.576, 5.071, 15.116], [-4.685, 2.437, 15.643], [0.207, 3.184, 16.214], [3.328, 5.815, 16.308], [-1.041, 7.68, 16.477], [-4.154, 5.003, 16.517], [0.736, 5.701, 17.356], [-2.405, 2.956, 17.239], [2.273, 3.876, 17.506], [-0.857, 1.165, 17.52], [-1.673, 5.261, 17.648], [-4.803, 2.568, 18.019], [4.688, 4.302, 18.185], [1.484, 1.618, 18.157], [-0.325, 3.683, 18.908], [2.921, 6.407, 18.964], [-0.546, 7.202, 19.219], [-3.697, 4.427, 19.19], [2.365, 3.808, 19.872], [-0.77, 1.079, 19.895], [0.817, 5.556, 20.286], [-2.294, 2.856, 20.275], [-3.094, 6.95, 20.539], [-6.251, 4.214, 20.536], [-1.568, 5.184, 20.906], [-4.696, 2.4, 20.937], [0.196, 3.167, 21.536], [3.362, 5.813, 21.583], [-1.02, 7.786, 21.821], [-4.194, 4.982, 21.765], [0.705, 5.713, 22.735], [-2.431, 2.925, 22.663], [2.301, 3.94, 22.816], [-0.874, 1.151, 23.068]]}, "structure_relaxed_in_r2scan": {"lattice_angstrom": [[6.291, 5.448, 0.0], [-7.864, 2.724, 0.0], [0.433, 1.221, 38.472]], "species": ["Si", "Si", "Rh", "Rh", "Rh", "Rh", "Rh", "Rh", "Rh", "Si", "Si", "Rh", "Si", "Si", "Rh", "Rh", "Al", "Al", "Al", "Al", "Al", "Al", "Al", "N", "N", "N", "N", "N", "N", "N", "Ga", "Ga", "Ga", "Ga", "Ga", "Ga", "Ga", "N", "N", "N", "N", "N", "N", "N", "Al", "Al", "Al", "Al", "Al", "Al", "Al", "N", "N", "N", "N", "N", "N", "N", "Ga", "Ga", "Ga", "Ga", "Ga", "Ga", "Ga", "N", "N", "N", "N", "N", "N", "N", "Al", "Al", "Al", "Al", "Al", "Al", "Al", "N", "N", "N", "N", "N", "N", "N", "Ga", "Ga", "Ga", "Ga", "Ga", "Ga", "Ga", "N", "N", "N", "N", "N", "N", "N", "Al", "Al", "Al", "Al", "Al", "Al", "Al", "N", "N", "N", "N", "N", "N", "N", "Ga", "Ga", "Ga", "Ga", "Ga", "Ga", "Ga", "N", "N", "N", "N", "N", "N", "N", "Al", "Al", "Al", "Al", "Al", "Al", "Al", "N", "N", "N", "N", "N", "N", "N", "Si", "Si", "Si", "Si", "Rh", "Rh", "Rh", "Rh", "Si", "Rh", "Rh", "Rh", "Rh", "Si", "Si", "Si", "Si", "Rh", "Rh", "Rh", "Rh", "Rh", "Rh", "Rh", "Rh", "Si", "Si", "Si", "Si", "Rh", "Rh", "Rh", "Rh", "Rh", "Rh", "Rh", "Rh", "Si", "Si", "Si", "Si", "Rh", "Rh", "Rh", "Rh", "Rh", "Rh", "Rh", "Rh", "Si", "Si"], "cartesian_positions_angstrom": [[-2.038, 3.912, -15.22], [1.1, 6.697, -15.045], [-6.8, 3.118, -15.208], [-3.574, 5.701, -15.121], [2.637, 5.026, -14.094], [-0.683, 2.288, -14.129], [-4.341, 3.28, -13.961], [-1.045, 6.202, -13.923], [1.853, 2.51, -13.12], [-2.784, 1.713, -13.084], [0.31, 4.363, -13.12], [5.071, 5.321, -12.807], [-3.756, 5.886, -12.864], [-6.669, 2.928, -12.884], [-2.118, 4.09, -12.645], [1.194, 6.609, -12.378], [1.601, 2.712, -10.607], [3.249, 5.436, -10.587], [6.245, 5.432, -10.494], [-0.04, 5.419, -10.503], [-1.597, 2.79, -10.511], [-4.749, 2.715, -10.436], [-3.088, 5.403, -10.448], [1.616, 6.298, -9.96], [3.174, 3.631, -9.946], [-1.57, 0.971, -9.892], [-6.313, 3.631, -9.906], [0.026, 3.612, -9.924], [-1.557, 6.352, -9.86], [-3.196, 3.609, -9.836], [3.148, 3.635, -7.973], [-6.301, 3.64, -7.944], [0.015, 3.62, -7.958], [-1.575, 0.928, -7.937], [-1.566, 6.358, -7.912], [-3.153, 3.627, -7.892], [1.582, 6.339, -7.944], [-4.736, 2.705, -7.278], [3.151, 5.446, -7.285], [0.012, 5.438, -7.283], [-3.151, 5.455, -7.27], [-1.562, 2.736, -7.263], [1.586, 2.727, -7.279], [-0.006, 0.008, -7.271], [-4.724, 2.718, -5.379], [-3.148, 5.452, -5.379], [-1.567, 2.727, -5.374], [0.005, 5.444, -5.383], [-0.0, 0.003, -5.38], [1.578, 2.726, -5.385], [3.148, 5.446, -5.384], [-6.29, 3.633, -4.807], [3.146, 3.634, -4.805], [-3.148, 3.631, -4.81], [-1.569, 6.355, -4.81], [-1.573, 0.909, -4.806], [0.005, 3.632, -4.805], [1.575, 6.353, -4.808], [-6.291, 3.632, -2.846], [3.145, 3.632, -2.846], [-3.145, 3.632, -2.846], [-1.573, 6.356, -2.846], [-1.573, 0.908, -2.846], [0.0, 3.632, -2.846], [1.573, 6.356, -2.846], [-4.718, 2.724, -2.178], [-3.145, 5.448, -2.178], [-1.573, 2.724, -2.178], [0.0, 5.448, -2.178], [0.0, 0.0, -2.178], [1.573, 2.724, -2.178], [3.145, 5.448, -2.178], [-4.718, 2.724, -0.286], [-3.145, 5.448, -0.286], [-1.573, 2.724, -0.286], [0.0, 5.448, -0.286], [0.0, 0.0, -0.286], [1.573, 2.724, -0.286], [3.145, 5.448, -0.286], [-6.291, 3.632, 0.286], [3.145, 3.632, 0.286], [-3.145, 3.632, 0.286], [-1.573, 6.356, 0.286], [-1.573, 0.908, 0.286], [0.0, 3.632, 0.286], [1.573, 6.356, 0.286], [-6.291, 3.632, 2.252], [3.145, 3.632, 2.252], [-3.145, 3.632, 2.252], [-1.573, 6.356, 2.252], [-1.573, 0.908, 2.252], [0.0, 3.632, 2.252], [1.573, 6.356, 2.252], [-4.718, 2.724, 2.919], [-3.145, 5.448, 2.919], [-1.573, 2.724, 2.919], [0.0, 5.448, 2.919], [0.0, 0.0, 2.919], [1.573, 2.724, 2.919], [3.145, 5.448, 2.919], [-4.716, 2.729, 4.815], [-3.145, 5.45, 4.813], [-1.574, 2.725, 4.814], [0.003, 5.451, 4.815], [0.002, 0.003, 4.81], [1.574, 2.722, 4.813], [3.151, 5.45, 4.81], [-6.292, 3.631, 5.394], [3.145, 3.638, 5.386], [-3.143, 3.636, 5.392], [-1.575, 6.362, 5.38], [-1.569, 0.907, 5.396], [0.001, 3.631, 5.37], [1.583, 6.361, 5.382], [0.005, 3.621, 7.325], [1.591, 6.378, 7.34], [-1.586, 6.369, 7.338], [3.14, 3.641, 7.346], [-1.554, 0.908, 7.362], [-6.292, 3.629, 7.368], [-3.141, 3.632, 7.363], [0.005, 5.456, 7.931], [1.577, 2.73, 7.998], [-3.157, 5.461, 8.008], [-1.559, 2.721, 8.009], [-4.716, 2.731, 8.022], [3.156, 5.46, 8.04], [-1.571, 8.161, 8.06], [-0.002, 5.398, 9.782], [-3.172, 5.402, 9.9], [1.526, 2.7, 9.904], [-1.553, 2.779, 9.919], [3.171, 5.474, 9.921], [-4.717, 2.803, 9.937], [-1.51, 8.155, 9.981], [0.022, 3.665, 10.405], [-3.122, 3.623, 10.425], [-1.562, 6.271, 10.45], [1.537, 6.38, 10.416], [-6.289, 3.658, 10.479], [3.122, 3.651, 10.497], [-1.526, 0.926, 10.54], [-1.498, 5.723, 12.168], [1.281, 6.152, 12.122], [2.78, 3.492, 12.258], [-1.467, 1.158, 12.316], [0.31, 4.169, 12.604], [-2.503, 3.555, 12.614], [1.458, 1.602, 12.691], [4.784, 4.256, 13.25], [-4.614, 3.103, 13.369], [2.916, 6.346, 13.623], [-0.251, 7.049, 13.636], [2.369, 3.702, 14.555], [-0.689, 1.067, 14.553], [-2.287, 2.763, 14.921], [0.814, 5.389, 15.037], [-3.127, 6.846, 15.524], [-6.28, 4.206, 15.188], [-1.6, 5.031, 15.089], [-4.695, 2.386, 15.597], [0.188, 3.164, 16.217], [3.34, 5.803, 16.31], [-1.082, 7.638, 16.473], [-4.196, 4.97, 16.518], [0.736, 5.676, 17.346], [-2.429, 2.948, 17.242], [2.255, 3.86, 17.521], [-0.877, 1.156, 17.54], [-1.685, 5.247, 17.611], [-4.819, 2.554, 17.986], [4.668, 4.274, 18.197], [1.46, 1.595, 18.145], [-0.355, 3.665, 18.916], [2.878, 6.402, 18.992], [-0.552, 7.186, 19.202], [-3.726, 4.396, 19.189], [2.338, 3.794, 19.885], [-0.78, 1.067, 19.903], [0.81, 5.558, 20.299], [-2.335, 2.832, 20.279], [-3.123, 6.937, 20.544], [-6.271, 4.204, 20.517], [-1.576, 5.161, 20.889], [-4.741, 2.403, 20.983], [0.178, 3.159, 21.555], [3.347, 5.796, 21.628], [-1.082, 7.723, 21.816], [-4.181, 4.986, 21.764], [0.714, 5.7, 22.76], [-2.448, 2.928, 22.672], [2.272, 3.895, 22.771], [-0.899, 1.144, 22.992]]}}, {"contact_face": "(001)", "contact_strains_percent": [6.9, -0.1], "area_angstrom2": 68.5, "formula": "Al40Ga32N72Rh45Si25", "electron_barrier_eV": 2.28, "hole_barrier_eV": 1.91, "interface_energy_J_per_m2": 2.27, "rough_electron_barrier_at_the_opposite_face_eV": 1.44, "k_mesh": [6, 2, 1], "largest_force_eV_per_angstrom": 0.081, "relaxation_settled": true, "thickest_mixed_layer_angstrom": 0.0, "contact_atoms": 70, "contact_atoms_over_3.6_angstrom_from_the_semiconductors": 49, "structure_from_the_learned_potential": {"lattice_angstrom": [[4.718, 2.724, 0.0], [-6.291, 10.896, 0.0], [-2.726, 1.426, 37.359]], "species": ["Rh", "Rh", "Rh", "Si", "Si", "Si", "Rh", "Rh", "Rh", "Rh", "Rh", "Rh", "Si", "Si", "Si", "Rh", "Rh", "Rh", "Si", "Al", "Al", "Al", "Al", "Al", "Al", "N", "N", "N", "N", "N", "N", "N", "N", "Al", "Al", "Ga", "Ga", "Ga", "Ga", "Ga", "N", "Ga", "N", "N", "N", "N", "N", "N", "N", "Ga", "Ga", "Al", "Al", "Al", "Al", "Al", "Al", "Al", "Al", "N", "N", "N", "N", "N", "N", "N", "N", "Ga", "Ga", "Ga", "Ga", "Ga", "Ga", "Ga", "Ga", "N", "N", "N", "N", "N", "N", "N", "N", "Al", "Al", "Al", "Al", "Al", "Al", "Al", "Al", "N", "N", "N", "N", "N", "N", "N", "N", "Ga", "Ga", "Ga", "Ga", "Ga", "Ga", "Ga", "Ga", "N", "N", "N", "N", "N", "N", "N", "N", "Al", "Al", "Al", "Al", "Al", "Al", "Al", "Al", "N", "N", "N", "N", "N", "N", "N", "N", "Ga", "Ga", "Ga", "Ga", "Ga", "Ga", "Ga", "Ga", "N", "N", "N", "N", "N", "N", "N", "N", "Al", "Al", "Al", "Al", "Al", "Al", "Al", "Al", "N", "N", "N", "N", "N", "N", "N", "N", "Si", "Si", "Si", "Rh", "Rh", "Rh", "Rh", "Rh", "Rh", "Si", "Si", "Si", "Rh", "Rh", "Rh", "Rh", "Rh", "Rh", "Si", "Si", "Si", "Rh", "Rh", "Rh", "Rh", "Rh", "Rh", "Si", "Si", "Si", "Rh", "Rh", "Rh", "Rh", "Rh", "Rh", "Si", "Si", "Si", "Rh", "Rh", "Rh", "Rh", "Rh", "Rh", "Si", "Si", "Si", "Rh", "Rh", "Rh"], "cartesian_positions_angstrom": [[-3.672, 9.393, -15.144], [0.447, 2.126, -15.159], [-1.596, 5.787, -15.18], [0.618, 4.565, -14.527], [-1.534, 8.226, -14.657], [-3.634, 11.945, -14.477], [-1.583, 13.04, -14.279], [2.596, 5.785, -14.317], [0.495, 9.391, -14.487], [2.233, 3.153, -13.18], [-1.951, 10.466, -13.062], [0.191, 6.737, -13.082], [-4.617, 9.034, -13.053], [-0.474, 1.578, -13.062], [-2.385, 5.16, -13.082], [-4.642, 11.423, -12.392], [-0.335, 3.934, -12.43], [-2.584, 7.62, -12.577], [-0.435, 8.855, -12.415], [1.611, 2.746, -10.672], [-0.009, 5.535, -10.543], [-4.696, 8.171, -10.48], [-1.564, 13.61, -10.503], [3.145, 5.453, -10.518], [-3.068, 10.841, -10.535], [-0.021, 9.062, -9.875], [-1.581, 6.317, -9.806], [-4.683, 11.82, -10.004], [0.031, 3.648, -10.016], [3.163, 3.638, -9.968], [-1.553, 11.807, -9.924], [1.588, 6.365, -9.938], [-3.178, 9.089, -9.799], [-3.132, 5.46, -10.488], [-1.656, 8.119, -10.277], [0.012, 3.636, -7.968], [3.15, 3.634, -7.968], [-1.572, 11.806, -7.932], [1.577, 6.351, -7.94], [1.584, 0.915, -7.963], [1.564, 8.151, -7.259], [-3.166, 9.094, -7.849], [-1.581, 8.164, -7.261], [1.579, 2.728, -7.327], [0.008, 0.011, -7.317], [-1.558, 2.725, -7.318], [0.022, 5.431, -7.281], [-3.148, 10.922, -7.275], [-0.019, 10.893, -7.257], [-1.571, 6.327, -7.854], [-0.001, 9.076, -7.868], [-0.007, 10.898, -5.356], [-3.149, 10.91, -5.368], [1.572, 8.16, -5.357], [-1.574, 8.169, -5.357], [3.152, 5.446, -5.394], [0.012, 5.436, -5.372], [0.001, 0.006, -5.393], [1.576, 2.725, -5.397], [-1.576, 11.813, -4.816], [-4.724, 11.809, -4.824], [-0.001, 9.078, -4.81], [-3.148, 9.086, -4.817], [1.58, 6.345, -4.817], [-1.568, 6.348, -4.818], [3.145, 3.632, -4.833], [0.004, 3.622, -4.824], [-1.573, 11.804, -2.846], [-4.718, 11.804, -2.846], [0.0, 9.08, -2.846], [-3.145, 9.08, -2.846], [1.573, 6.356, -2.846], [-1.573, 6.356, -2.846], [3.145, 3.632, -2.846], [0.0, 3.632, -2.846], [0.0, 10.896, -2.178], [-3.145, 10.896, -2.178], [1.573, 8.172, -2.178], [-1.573, 8.172, -2.178], [3.145, 5.448, -2.178], [0.0, 5.448, -2.178], [0.0, 0.0, -2.178], [1.573, 2.724, -2.178], [0.0, 10.896, -0.286], [-3.145, 10.896, -0.286], [1.573, 8.172, -0.286], [-1.573, 8.172, -0.286], [3.145, 5.448, -0.286], [0.0, 5.448, -0.286], [0.0, 0.0, -0.286], [1.573, 2.724, -0.286], [-1.573, 11.804, 0.286], [-4.718, 11.804, 0.286], [0.0, 9.08, 0.286], [-3.145, 9.08, 0.286], [1.573, 6.356, 0.286], [-1.573, 6.356, 0.286], [3.145, 3.632, 0.286], [0.0, 3.632, 0.286], [-1.573, 11.804, 2.252], [-4.718, 11.804, 2.252], [0.0, 9.08, 2.252], [-3.145, 9.08, 2.252], [1.573, 6.356, 2.252], [-1.573, 6.356, 2.252], [3.145, 3.632, 2.252], [0.0, 3.632, 2.252], [0.0, 10.896, 2.919], [-3.145, 10.896, 2.919], [1.573, 8.172, 2.919], [-1.573, 8.172, 2.919], [3.145, 5.448, 2.919], [0.0, 5.448, 2.919], [0.0, 0.0, 2.919], [1.573, 2.724, 2.919], [-0.001, 10.896, 4.812], [-3.146, 10.896, 4.806], [1.576, 8.174, 4.812], [-1.569, 8.176, 4.814], [3.145, 5.447, 4.812], [0.006, 5.449, 4.814], [-0.002, -0.001, 4.82], [1.572, 2.724, 4.807], [-1.58, 11.798, 5.391], [-4.714, 11.806, 5.392], [0.004, 9.083, 5.389], [-3.148, 9.084, 5.386], [1.578, 6.357, 5.39], [-1.568, 6.358, 5.377], [3.137, 3.629, 5.391], [0.002, 3.627, 5.388], [-3.152, 9.086, 7.343], [0.001, 3.625, 7.346], [1.58, 0.913, 7.35], [-1.568, 6.358, 7.335], [0.014, 9.092, 7.356], [1.589, 6.363, 7.358], [3.128, 3.627, 7.354], [-1.588, 11.793, 7.353], [0.003, 0.004, 7.958], [0.008, 5.444, 7.988], [-1.574, 8.182, 7.984], [-3.133, 5.456, 8.01], [-4.725, 8.195, 8.015], [-1.557, 2.709, 8.019], [-3.162, 10.884, 8.07], [1.554, 2.718, 8.071], [-1.606, 13.601, 9.82], [0.024, 5.51, 9.87], [-1.508, 8.16, 9.864], [-0.05, 10.922, 9.912], [-3.112, 5.466, 9.929], [3.144, 5.394, 9.918], [-3.122, 10.878, 9.979], [1.572, 2.754, 9.981], [-1.536, 6.377, 10.417], [0.018, 9.111, 10.357], [1.61, 6.356, 10.366], [-1.617, 11.847, 10.44], [3.162, 3.573, 10.445], [-3.112, 9.008, 10.552], [-0.042, 3.696, 10.555], [1.548, 0.894, 10.549], [-0.672, 4.12, 12.192], [-3.064, 8.239, 12.182], [1.156, 0.675, 12.266], [3.9, 2.258, 12.277], [-0.184, 9.448, 12.396], [1.804, 6.024, 12.409], [-1.297, 6.513, 12.567], [-4.669, 9.455, 13.457], [-0.44, 2.135, 13.474], [2.304, 3.627, 13.611], [-1.996, 11.065, 13.561], [0.594, 7.611, 13.605], [-2.093, 8.752, 14.226], [0.256, 4.705, 14.242], [2.138, 1.233, 14.268], [2.416, 6.406, 15.011], [0.462, 9.78, 14.99], [4.503, 2.611, 15.058], [-2.207, 5.99, 15.579], [-4.219, 9.671, 15.741], [-0.046, 2.417, 15.77], [-0.218, 7.136, 15.747], [-2.192, 10.879, 15.918], [2.031, 3.555, 15.981], [-2.636, 8.162, 16.944], [1.501, 0.883, 17.003], [-0.533, 4.535, 16.97], [-0.583, 9.31, 17.072], [3.589, 2.063, 17.161], [1.488, 5.733, 17.099], [-3.137, 5.441, 17.722], [-5.181, 9.089, 17.802], [-1.006, 1.883, 17.862], [-0.755, 6.83, 18.57], [-2.834, 10.479, 18.531], [1.352, 3.207, 18.644], [-2.943, 7.952, 19.277], [1.22, 0.752, 19.332], [-0.873, 4.338, 19.304], [-0.278, 9.5, 19.421], [3.904, 2.268, 19.475], [1.79, 5.892, 19.454], [-2.492, 5.82, 20.501], [-4.549, 9.482, 20.432], [-0.404, 2.209, 20.571], [0.176, 7.367, 20.697], [-1.876, 11.002, 20.558], [2.278, 3.759, 20.745], [-2.004, 8.496, 21.372], [2.161, 1.291, 21.414], [0.066, 4.892, 21.411]]}, "structure_relaxed_in_r2scan": {"lattice_angstrom": [[4.718, 2.724, 0.0], [-6.291, 10.896, 0.0], [-2.593, 1.53, 37.402]], "species": ["Rh", "Rh", "Rh", "Si", "Si", "Si", "Rh", "Rh", "Rh", "Rh", "Rh", "Rh", "Si", "Si", "Si", "Rh", "Rh", "Rh", "Si", "Al", "Al", "Al", "Al", "Al", "Al", "N", "N", "N", "N", "N", "N", "N", "N", "Al", "Al", "Ga", "Ga", "Ga", "Ga", "Ga", "N", "Ga", "N", "N", "N", "N", "N", "N", "N", "Ga", "Ga", "Al", "Al", "Al", "Al", "Al", "Al", "Al", "Al", "N", "N", "N", "N", "N", "N", "N", "N", "Ga", "Ga", "Ga", "Ga", "Ga", "Ga", "Ga", "Ga", "N", "N", "N", "N", "N", "N", "N", "N", "Al", "Al", "Al", "Al", "Al", "Al", "Al", "Al", "N", "N", "N", "N", "N", "N", "N", "N", "Ga", "Ga", "Ga", "Ga", "Ga", "Ga", "Ga", "Ga", "N", "N", "N", "N", "N", "N", "N", "N", "Al", "Al", "Al", "Al", "Al", "Al", "Al", "Al", "N", "N", "N", "N", "N", "N", "N", "N", "Ga", "Ga", "Ga", "Ga", "Ga", "Ga", "Ga", "Ga", "N", "N", "N", "N", "N", "N", "N", "N", "Al", "Al", "Al", "Al", "Al", "Al", "Al", "Al", "N", "N", "N", "N", "N", "N", "N", "N", "Si", "Si", "Si", "Rh", "Rh", "Rh", "Rh", "Rh", "Rh", "Si", "Si", "Si", "Rh", "Rh", "Rh", "Rh", "Rh", "Rh", "Si", "Si", "Si", "Rh", "Rh", "Rh", "Rh", "Rh", "Rh", "Si", "Si", "Si", "Rh", "Rh", "Rh", "Rh", "Rh", "Rh", "Si", "Si", "Si", "Rh", "Rh", "Rh", "Rh", "Rh", "Rh", "Si", "Si", "Si", "Rh", "Rh", "Rh"], "cartesian_positions_angstrom": [[-3.857, 9.301, -15.204], [0.291, 2.017, -15.2], [-1.763, 5.645, -15.251], [0.454, 4.458, -14.559], [-1.726, 8.099, -14.586], [-3.795, 11.829, -14.516], [-1.744, 12.931, -14.298], [2.434, 5.683, -14.333], [0.336, 9.289, -14.636], [2.056, 3.038, -13.235], [-2.078, 10.214, -13.156], [-0.083, 6.738, -13.192], [-4.802, 8.88, -13.114], [-0.637, 1.478, -13.103], [-2.597, 5.062, -13.146], [-4.762, 11.271, -12.437], [-0.517, 3.894, -12.466], [-2.85, 7.457, -12.508], [-0.269, 8.936, -12.414], [1.636, 2.765, -10.716], [0.006, 5.56, -10.598], [-4.633, 8.191, -10.453], [-1.537, 13.62, -10.473], [3.163, 5.483, -10.486], [-3.042, 10.849, -10.591], [-0.011, 9.075, -9.855], [-1.53, 6.347, -9.79], [-4.65, 11.838, -10.002], [0.06, 3.676, -10.005], [3.188, 3.66, -9.956], [-1.529, 11.81, -9.928], [1.596, 6.395, -9.941], [-3.135, 9.124, -9.784], [-3.087, 5.518, -10.463], [-1.638, 8.138, -10.344], [0.026, 3.652, -7.994], [3.16, 3.643, -7.98], [-1.563, 11.809, -7.951], [1.581, 6.364, -7.959], [1.602, 0.924, -7.991], [1.577, 8.165, -7.256], [-3.143, 9.107, -7.86], [-1.57, 8.174, -7.234], [1.588, 2.735, -7.322], [0.024, 0.018, -7.317], [-1.548, 2.74, -7.319], [0.036, 5.438, -7.267], [-3.138, 10.934, -7.263], [-0.004, 10.904, -7.254], [-1.549, 6.346, -7.864], [0.002, 9.081, -7.875], [-0.001, 10.905, -5.362], [-3.142, 10.918, -5.371], [1.58, 8.167, -5.363], [-1.567, 8.175, -5.35], [3.16, 5.453, -5.403], [0.02, 5.441, -5.373], [0.01, 0.013, -5.402], [1.58, 2.73, -5.405], [-1.568, 11.82, -4.809], [-4.717, 11.816, -4.816], [0.009, 9.085, -4.802], [-3.142, 9.093, -4.807], [1.588, 6.353, -4.81], [-1.56, 6.352, -4.808], [3.152, 3.637, -4.831], [0.01, 3.628, -4.817], [-1.573, 11.804, -2.846], [-4.718, 11.804, -2.846], [0.0, 9.08, -2.846], [-3.145, 9.08, -2.846], [1.573, 6.356, -2.846], [-1.573, 6.356, -2.846], [3.145, 3.632, -2.846], [0.0, 3.632, -2.846], [0.0, 10.896, -2.178], [-3.145, 10.896, -2.178], [1.573, 8.172, -2.178], [-1.573, 8.172, -2.178], [3.145, 5.448, -2.178], [0.0, 5.448, -2.178], [0.0, 0.0, -2.178], [1.573, 2.724, -2.178], [0.0, 10.896, -0.286], [-3.145, 10.896, -0.286], [1.573, 8.172, -0.286], [-1.573, 8.172, -0.286], [3.145, 5.448, -0.286], [0.0, 5.448, -0.286], [0.0, 0.0, -0.286], [1.573, 2.724, -0.286], [-1.573, 11.804, 0.286], [-4.718, 11.804, 0.286], [0.0, 9.08, 0.286], [-3.145, 9.08, 0.286], [1.573, 6.356, 0.286], [-1.573, 6.356, 0.286], [3.145, 3.632, 0.286], [0.0, 3.632, 0.286], [-1.573, 11.804, 2.252], [-4.718, 11.804, 2.252], [0.0, 9.08, 2.252], [-3.145, 9.08, 2.252], [1.573, 6.356, 2.252], [-1.573, 6.356, 2.252], [3.145, 3.632, 2.252], [0.0, 3.632, 2.252], [0.0, 10.896, 2.919], [-3.145, 10.896, 2.919], [1.573, 8.172, 2.919], [-1.573, 8.172, 2.919], [3.145, 5.448, 2.919], [0.0, 5.448, 2.919], [0.0, 0.0, 2.919], [1.573, 2.724, 2.919], [-0.005, 10.895, 4.815], [-3.15, 10.895, 4.808], [1.571, 8.172, 4.815], [-1.572, 8.175, 4.816], [3.141, 5.446, 4.815], [0.002, 5.448, 4.816], [-0.006, -0.002, 4.822], [1.568, 2.722, 4.808], [-1.584, 11.798, 5.387], [-4.716, 11.806, 5.388], [0.0, 9.084, 5.387], [-3.151, 9.084, 5.382], [1.575, 6.356, 5.388], [-1.572, 6.357, 5.373], [3.133, 3.628, 5.388], [-0.0, 3.626, 5.384], [-3.159, 9.083, 7.343], [-0.006, 3.621, 7.346], [1.574, 0.911, 7.35], [-1.575, 6.355, 7.332], [0.007, 9.09, 7.36], [1.584, 6.359, 7.36], [3.12, 3.623, 7.354], [-1.595, 11.79, 7.352], [-0.001, 0.002, 7.952], [-0.001, 5.441, 7.981], [-1.581, 8.176, 7.979], [-3.138, 5.454, 8.001], [-4.732, 8.195, 8.008], [-1.562, 2.704, 8.011], [-3.168, 10.88, 8.062], [1.546, 2.715, 8.064], [-1.612, 13.601, 9.813], [0.013, 5.507, 9.867], [-1.518, 8.156, 9.864], [-0.059, 10.916, 9.908], [-3.123, 5.463, 9.923], [3.132, 5.391, 9.912], [-3.132, 10.873, 9.976], [1.558, 2.75, 9.98], [-1.541, 6.376, 10.428], [0.006, 9.111, 10.344], [1.602, 6.351, 10.352], [-1.629, 11.849, 10.433], [3.154, 3.566, 10.437], [-3.12, 9.001, 10.542], [-0.056, 3.697, 10.546], [1.54, 0.889, 10.538], [-0.674, 4.088, 12.192], [-3.095, 8.269, 12.187], [1.163, 0.667, 12.262], [3.899, 2.242, 12.255], [-0.172, 9.42, 12.407], [1.775, 6.044, 12.417], [-1.302, 6.506, 12.575], [-4.702, 9.445, 13.479], [-0.451, 2.104, 13.465], [2.32, 3.591, 13.65], [-2.031, 11.087, 13.604], [0.582, 7.604, 13.638], [-2.097, 8.773, 14.208], [0.271, 4.681, 14.222], [2.129, 1.228, 14.281], [2.432, 6.409, 15.016], [0.512, 9.762, 14.995], [4.502, 2.61, 15.066], [-2.182, 5.979, 15.589], [-4.219, 9.682, 15.764], [-0.05, 2.404, 15.765], [-0.216, 7.127, 15.776], [-2.177, 10.861, 15.947], [2.014, 3.556, 15.997], [-2.621, 8.173, 16.959], [1.464, 0.87, 17.022], [-0.518, 4.538, 16.969], [-0.566, 9.321, 17.046], [3.554, 2.044, 17.152], [1.5, 5.734, 17.088], [-3.13, 5.444, 17.721], [-5.186, 9.076, 17.834], [-1.04, 1.892, 17.859], [-0.769, 6.804, 18.579], [-2.888, 10.473, 18.544], [1.333, 3.199, 18.655], [-2.962, 7.945, 19.291], [1.214, 0.752, 19.361], [-0.874, 4.351, 19.306], [-0.29, 9.485, 19.397], [3.902, 2.273, 19.459], [1.798, 5.91, 19.442], [-2.5, 5.814, 20.507], [-4.533, 9.495, 20.505], [-0.429, 2.223, 20.564], [0.183, 7.361, 20.718], [-1.829, 11.025, 20.492], [2.267, 3.777, 20.764], [-1.983, 8.463, 21.378], [2.129, 1.353, 21.43], [0.073, 4.912, 21.416]]}}], "notes_on_the_results": {"notes": ["the search could add or remove atoms at the chemical potentials given, as if from a reservoir, and the interface energy includes what that gained; had the two crystals been their only source, with pure elements left over or the alloy's proportions shifted, the same cells would give 2.65 J/m², or less if those elements reacted in turn"]}, "run_times": ["structure search with the learned potential PET-MAD, 2 runs (193 to 214 atoms): 856 to 1,359 s each on 16 vCPUs (AMD EPYC).", "r²SCAN relaxation in our DFT code, 2 runs (193 to 214 atoms): 199 to 952 s each on 16 vCPUs (AMD EPYC, Intel Xeon).", "r²SCAN single point in our DFT code (193 atoms): 1,719 s on 16 vCPUs (Intel Xeon).", "r²SCAN single point in our DFT code (214 atoms): 471 s on 16 vCPUs (Intel Xeon)."]}